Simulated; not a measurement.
{"formula": "MgZrPt2Sb2", "space_group": "I-42d", "property": "effective masses", "method": {"name": "r²SCAN without spin–orbit coupling or phonons, as the bare bands' conductivity masses, averaged over each edge's carriers at 300 K", "program": "The DFT code and BoltzTraP2 26.3.1", "known_error": "In our tests against HSE06 with spin–orbit coupling, r²SCAN's mean masses were 8% off for the electrons of 12 semiconductors and 13% off for the holes of nine, which were mostly too light."}, "notes": ["A carrier's mass is the harmonic mean over directions.", "The distance to the next band is the least at one k-point, among the states within 0.1 eV of the edge.", "A density-of-states mass gives the effective density of states at 300 K, and can lie under the conductivity mass where a band isn't parabolic.", "Spin–orbit coupling on its heavy atoms can change the masses markedly.", "The remaining notes are on the crystal's structure and ground state.", "The ground state's two gaps alone don't show whether spin–orbit coupling has inverted the bands.", "With spin–orbit coupling a gap in r²SCAN is usually too narrow, unless the bands are inverted, so it needn't be nearer the real one than the gap without."], "caution": "Some of these results are doubtful; see the notes after them.", "values": {"electron_mass_mₑ": 0.17, "electron_masses_by_direction_mₑ": {"in the ab plane": 0.22, "along c": 0.12}, "electron_density_of_states_mass_mₑ": 0.15, "effective_density_of_conduction_states_at_300_K_per_cm3": 1.4e+18, "conduction_bottom_at": "Γ", "distance_to_the_next_conduction_band_eV": 0.4, "hole_mass_mₑ": 0.3, "hole_masses_by_direction_mₑ": {"in the ab plane": 0.47, "along c": 0.17}, "hole_density_of_states_mass_mₑ": 0.32, "effective_density_of_valence_states_at_300_K_per_cm3": 4.6e+18, "valence_top_at": "Γ", "distance_to_the_next_valence_band_eV": 0.15}, "structure": {"cell": {"a": 6.346, "c": 12.727}, "sites": [["Mg", "4a", 0, 0, 0], ["Zr", "4b", 0, 0, 0.5], ["Pt", "8d", 0.2608, 0.25, 0.125], ["Sb", "8c", 0, 0, 0.245]], "relaxed_in": "r²SCAN", "starting_structure": "a calculated one from the Open Quantum Materials Database"}, "ground_state": {"method": "r²SCAN", "program": "dft", "energy_above_hull_meV_per_atom": 0, "magnetic_order": "none"}, "notes_on_the_results": {"notes": ["Spin–orbit coupling may invert these bands, which would make these masses false.", "The remaining notes are on the crystal's structure and ground state.", "Without spin–orbit coupling, a narrow gap in r²SCAN of a compound of Sb, Te, Hg or Tl can be too wide as well as too narrow."]}, "run_times": {"this_property": ["r²SCAN single point with band energies (12 atoms, 5×5×5 k-mesh, bands at 27 k-points): 33 s on 4 vCPUs (AMD EPYC).", "r²SCAN single point with band energies, 5 runs (12 atoms, 5×5×5 k-mesh): from 17 s (bands at 106 k-points) to 29 s (bands at 320 k-points) on 16 vCPUs (AMD EPYC), summing to 1.9 min.", "BoltzTraP2, band interpolation and Boltzmann transport (12 atoms, 5 bands, 446 irreducible k-points): 11 s on 4 vCPUs (AMD EPYC).", "Together these used 33 vCPU-minutes."]}}